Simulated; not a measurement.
{"formula": "Cu2Al2TeSe3", "space_group": "C2", "property": "point defect", "of": {"defect": "Co on Cu's site"}, "method": {"name": "DD-RSH-CAM supercell at one k-point, with the atoms held where r²SCAN left them after a search in PBEsol, and corrected for its size", "program": "VASP 6.6.1, with our DFT code for the band gap and the permittivities, and pydefect 0.10.1 for the correction", "known_error": "Only four levels of V to Ni in semiconductors were checked, which were 0.5 eV from measured ones on average and up to 1.2."}, "notes": ["Charges from +4 to −4 were calculated, in a supercell of 48 atoms whose images lie 10.7 Å apart. There, at one mean-value k-point, away from Γ, VASP relaxed 49 defect structures with PBEsol, and then, with r²SCAN, the best at each charge that the defect held. A relaxation stops, often at its first step in the second functional, once it is predicted to gain under 4 meV more in the first or 8 meV in the second, and that gain is counted. One that runs out of steps may have up to 50 meV left. The size correction (after Kumagai and Oba) uses a static permittivity of 9.1 to 9.6 by axis.", "Where Co has a partly filled d or f shell, its levels are less sure, since its structures and spins come from semilocal functionals, and a hybrid too can misplace such a shell.", "Only the nearest neighbours are listed, so longer bonds may be left out.", "The remaining notes are on the crystal's structure and ground state.", "r²SCAN puts Cu's and Ag's filled d levels too high, so such a compound's gap is typically 0.6 to 1.1 eV too narrow, and can close."], "structure": {"cell": {"a": 12.59, "b": 5.707, "c": 5.71, "beta": 116.33}, "sites": [["Cu", "4c", 0.1308, 0, 0.8678], ["Al", "4c", 0.1294, 0.5241, 0.3908], ["Te", "2a", 0, 0.2559, 0], ["Se", "2b", 0, 0.7636, 0.5], ["Se", "4c", 0.25, 0.2647, 0.746]], "relaxed_in": "r²SCAN", "starting_structure": "a calculated one from the Open Quantum Materials Database"}, "values": {"host_band_gap_eV": 2.7, "stable_charges": [1, 0], "transition_levels": [{"charges": "+1/0", "above_valence_band_eV": 2.21, "below_conduction_band_eV": 0.49}]}, "ground_state": {"method": "r²SCAN", "program": "our DFT code", "energy_above_hull_meV_per_atom": 16, "magnetic_order": "none"}, "notes_on_the_results": {"notes": ["VASP then ran DD-RSH-CAM on five of the defect's structures and on the perfect cell, with the atoms held. Those are the states that were stable in r²SCAN or might become so, with any other spin that lay lowest in PBEsol but that neither of the two could hold, and the hybrid hasn't tested any other charge. The valence-band top is the perfect cell's highest level, moved by r²SCAN's step from its k-point to the true top, and the gap of 2.7 eV is DD-RSH-CAM's by our DFT code. These values leave out spin–orbit coupling, which narrows the ground state's gap by 0.04 eV. DD-RSH-CAM's share of exact exchange falls from 100% at short range to 14% at long range, which is the inverse of the crystal's electronic permittivity, and is half way between at 0.4 Å. In our tests DD-RSH-CAM gives Cu₂O its measured gap, but makes those of CuCl, CuBr and CuI 0.5 to 0.8 eV too wide.", "As the Fermi level rises through the gap, the defect's charge goes from +1 to 0. (+1/0) lies 2.21 eV above the valence-band top and 0.49 eV below the conduction-band bottom. No negative state was found to be stable in the gap.", "Counting from the valence-band top, the study from r²SCAN's energies, in HSE06's gap of 2.1 eV, has (+1/0) at 0.91 eV. That puts (+1/0) 1.18 eV below HSE06's conduction-band bottom.", "At a charge of +1, with three unpaired electrons and 98% of the atoms' spin on one Co, it has 3 Se at 2.44 Å and 1 Te at 2.59 Å, where Cu had 3 Se at 2.44 Å and 1 Te at 2.55 Å. At a charge of 0, with two unpaired electrons and 98% of the atoms' spin on one Co, it has 3 Se at 2.42 to 2.46 Å and 1 Te at 2.60 Å, where Cu had 3 Se at 2.44 Å and 1 Te at 2.55 Å.", "In DD-RSH-CAM some of the charge is in a band at a charge of +2, so that state is left out."]}, "run_times": {"this_property": ["Our DFT code, r²SCAN DFPT permittivity and Born charges with their ground state (8 atoms, 128 k-points, further k-points of its own for the field's response): 5.9 min on 4 vCPUs (Intel Xeon Platinum 8259CL).", "Our DFT code, RPA@r²SCAN dielectric matrix at one q-point with its ground state (8 atoms, 4 k-points, 767 empty bands, 150 eV screening cutoff): 15 s on 16 vCPUs (AMD EPYC).", "Our DFT code, DD-RSH-CAM single point (8 atoms, 75 k-points): 78 s on 16 vCPUs (AMD EPYC).", "Our DFT code, DD-RSH-CAM's screened stand-in single point with band energies (8 atoms, 75 k-points, bands at 2 k-points): 2.5 min on 16 vCPUs (AMD EPYC).", "Our DFT code, r²SCAN single point (8 atoms, 48 k-points): 7 s on 4 vCPUs (Intel Xeon 6975P-C).", "Our DFT code, HSE06 single point with band energies (8 atoms, 75 k-points, bands at 2 k-points): 97 s on 16 vCPUs (AMD EPYC).", "Our DFT code, r²SCAN single point with band energies (8 atoms, 5×5×5 k-mesh, bands at 4 k-points): 20 s on 4 vCPUs (AMD EPYC).", "Our DFT code, r²SCAN DFPT Γ-point phonons, permittivity and Born charges with their ground state (8 atoms, 128 k-points, further k-points of its own for the field's response): 79 s on 16 vCPUs (AMD EPYC).", "pydefect, finite-size charge corrections, 54 runs: 2 to 3 s each on 4 vCPUs, summing to 1.9 min.", "Its runs, timed or not, include those on the perfect crystal, and the semilocal search for the defect's structures."]}}